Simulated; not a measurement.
{"material": "amorphous Zr₄₈Ta₄₂Hf₁₀ oxide", "nominal_atomic_percent": {"Hf": 3.12, "O": 68.85, "Ta": 13.08, "Zr": 14.95}, "how_its_cells_were_made": "The learned potential PET-MAD-S 1.6 cooled 6 melts of about 100 atoms (starting temperature 4100 to 4500 K) at 90 to 99 K/ps, with its pressure corrected to DFT's, to 45% of their starting temperature, and then to 300 K in a few ps. VASP, in r²SCAN+rVV10 without spin, then relaxed each glass's atoms and volume at 0 K. Springs kept the hot anions from pairing. So fast a quench leaves more disorder than a real glass has, and the composition may really crystallise or unmix.", "cell": "Number 3 of 6. One cell's values scatter about the glass's.", "atoms_in_the_cell": {"Hf": 3, "O": 71, "Ta": 14, "Zr": 15}, "structure": {"method": "A learned potential's quench, last relaxed in r²SCAN+rVV10 by our DFT code.", "cubic_cell_side_angstrom": 10.835, "positions_angstrom": {"Hf": [[10.42, 7.74, 1.23], [6.14, 8.57, 4.19], [9.63, 4.41, 5.79]], "O": [[7.94, 8.97, 5.13], [5.07, 1.28, 10.48], [5.57, 8.07, 6.14], [4.47, 5.72, 10.22], [1.46, 1.08, 0.52], [4.57, 1.77, 2.37], [1.99, 1.35, 6.57], [6.7, 0.39, 8.78], [0.27, 5.94, 6.94], [3.64, 1.56, 8.17], [8.99, 2.36, 9.75], [10.14, 2.8, 4.24], [3.69, 8.8, 3.69], [6.16, 6.19, 1.41], [3.79, 6.15, 6.4], [1.48, 2.85, 3.11], [8.11, 4.81, 7.25], [4.43, 9.98, 7.52], [1.21, 7.91, 3.02], [2.48, 5.3, 3.48], [7.28, 1.38, 1.6], [7.47, 7.12, 3.56], [6.37, 9.78, 2.61], [4.02, 4.09, 1.49], [0.17, 8.27, 8.28], [8.39, 0.71, 3.87], [3.35, 6.82, 1.22], [5.12, 10.47, 4.9], [0.76, 2.27, 9.12], [0.43, 3.29, 6.45], [9.68, 1.04, 1.68], [0.92, 8.95, 0.45], [6.36, 5.62, 5.52], [0.45, 0.31, 4.68], [10.19, 4.77, 9.19], [7.16, 3.7, 2.26], [2.09, 10.39, 2.71], [7.99, 3.74, 4.62], [5.87, 6.34, 8.36], [1.32, 3.72, 0.66], [6.35, 3.55, 10.11], [4.1, 10.07, 1.04], [9.72, 0.04, 9.57], [8.9, 6.42, 5.75], [3.17, 1.24, 4.43], [7.33, 2.64, 7.83], [8.92, 10.04, 7.47], [3.5, 7.61, 8.32], [9.71, 6.25, 2.46], [8.1, 7.9, 8.42], [2.31, 4.61, 7.53], [7.8, 5.85, 10.2], [1.04, 6.04, 1.14], [5.9, 8.55, 10.32], [5.26, 3.81, 4.23], [9.17, 1.45, 6.57], [2.23, 7.52, 5.26], [8.83, 9.05, 0.3], [4.9, 6.75, 3.62], [5.35, 1.84, 6.35], [0.07, 5.37, 4.48], [2.88, 10.11, 9.67], [5.04, 4.07, 7.62], [2.62, 9.77, 5.88], [3.22, 3.78, 9.54], [2.6, 3.53, 5.26], [9.74, 3.5, 1.65], [10.05, 7.17, 10.17], [10.65, 8.85, 5.16], [9.53, 9.0, 2.73], [2.03, 6.04, 9.55]], "Ta": [[1.08, 2.16, 4.89], [8.58, 2.41, 2.87], [1.5, 9.38, 4.32], [3.71, 8.18, 6.59], [3.94, 5.52, 8.33], [6.15, 6.67, 10.47], [8.49, 0.97, 8.32], [2.05, 2.74, 7.98], [2.71, 5.01, 0.32], [9.48, 8.93, 9.16], [0.33, 6.33, 8.79], [2.21, 10.26, 0.59], [3.92, 0.58, 6.29], [3.1, 7.06, 2.99]], "Zr": [[3.53, 3.23, 3.41], [10.69, 2.18, 0.2], [0.34, 4.7, 2.46], [8.26, 10.31, 1.84], [9.45, 7.42, 4.17], [6.45, 5.39, 3.33], [5.49, 2.29, 8.71], [1.88, 5.45, 5.68], [7.21, 6.89, 6.89], [8.21, 4.19, 9.19], [4.24, 10.75, 3.04], [9.29, 10.52, 5.46], [4.86, 10.16, 9.74], [5.8, 2.66, 1.02], [6.38, 3.68, 6.02]]}}, "density": {"method": "The volume that VASP's r²SCAN+rVV10 gave after the learned potential's quench.", "known_error": "It was 4% from the measured density (root mean square) in 45 oxide glasses and dense films.", "g_per_cm3": 7.28}, "thermal_conductivity": {"method": "Calculated by the harmonic theory of Allen and Feldman, in r²SCAN+rVV10 without spin, by our plane-wave PAW DFT code. That relaxed the cell's atoms again at its volume, to 0.003 eV/Å, and found its force constants by perturbation theory, at 500 eV and Γ. They were interpolated to 4×4×4 wavevectors, with the long-ranged forces of the Born charges. A mode's diffusivity sums its couplings to the others by the heat flux, and we gave that sum's delta function a Gaussian's standard deviation of 1.1 meV, which is four spacings of the lower half of the modes. The modes have Bose–Einstein statistics, and the structure is frozen at every temperature. Anharmonicity, the long free paths of sound waves, any electrons' heat and a film's interfaces are left out.", "known_error": "It usually reads low, and it failed its check on films. For about 55 bulk oxide glasses at room temperature, it gave a median 0.8 of the measured value, and 0.65 to 1.1 for eight in ten. About a quarter of those were measured as diffusivities, which we multiplied by our own heat capacities. For 19 oxide and nitride films the median was 0.8 too, but that range was 0.5 to 1.6, and it predicted the changes between one laboratory's films no better than assuming none. In–Zn and In–Ga–Zn oxides read 0.45 to 0.75, and no oxide of Hf or Zr could be checked. Other temperatures are nearly unchecked, and the cold values can be much lower still, as Si₃N₄'s was at 100 K.", "at_300_k_w_per_m_k": 0.906, "along_x_y_and_z_at_300_k_w_per_m_k": [0.876, 0.948, 0.893], "by_temperature_w_per_m_k": {"100 K": 0.425, "150 K": 0.602, "200 K": 0.736, "250 K": 0.834, "300 K": 0.906, "400 K": 0.996, "500 K": 1.05, "600 K": 1.08}}, "dielectric_response": {"method": "Perturbation theory in r²SCAN+rVV10 by our DFT code, on a shifted 2×2×2 mesh, with the ions' part from the harmonic modes at Γ. One soft mode can dominate that part in a cell.", "known_error": "These weren't themselves checked against measurements. In 356 oxide cells both constants were a median 2% above those of a method in VASP, whose static constant erred by about 25% against measured oxides. That one was 1.6 to 1.8 times too high for five of nine films with much La or Zr, and only 0.4 to 0.6 of the four highest measured constants, those of Nb₂O₅, SrTa₂O₆, LaLuO₃ and a bismuth borate.", "electronic_dielectric_constant": 4.73, "static_dielectric_constant": 30.8, "mean_born_charges_e": {"Hf": 5.23, "O": -2.51, "Ta": 5.82, "Zr": 5.41}}, "run_times": ["r²SCAN+rVV10 relaxation, perturbation theory with a field and Allen–Feldman sums in our DFT code (103 atoms): 464 s on 16 vCPUs (AMD EPYC)."]}